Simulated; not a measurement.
{"material": "amorphous Si₇₅La₂₅ oxynitride with 67% N", "nominal_atomic_percent": {"La": 10.4, "N": 39.14, "O": 19.28, "Si": 31.19}, "how_its_cells_were_made": "The learned potential PET-MAD-S 1.6 cooled 6 melts of about 100 atoms (starting temperature 3600 to 4100 K) at 79 to 89 K/ps, with its pressure corrected to DFT's, to 45% of their starting temperature, and then to 300 K in a few ps. VASP, in r²SCAN+rVV10 without spin, then relaxed each glass's atoms and volume at 0 K. Springs kept the hot anions from pairing. So fast a quench leaves more disorder than a real glass has, and the composition may really crystallise or unmix.", "cell": "Number 5 of 6. One cell's values scatter about the glass's.", "atoms_in_the_cell": {"La": 10, "N": 40, "O": 19, "Si": 32}, "structure": {"method": "A learned potential's quench, last relaxed in r²SCAN+rVV10 by our DFT code.", "cubic_cell_side_angstrom": 10.916, "positions_angstrom": {"La": [[1.74, 10.02, 10.31], [3.17, 10.61, 6.4], [7.41, 9.86, 1.41], [10.1, 3.51, 8.72], [4.88, 7.72, 9.94], [4.82, 2.59, 7.91], [2.17, 5.38, 9.85], [4.62, 5.95, 2.34], [10.2, 1.37, 5.38], [10.67, 5.18, 4.86]], "N": [[8.05, 3.66, 10.19], [8.94, 5.97, 0.6], [0.59, 7.23, 6.49], [7.28, 1.05, 9.18], [5.43, 10.39, 10.56], [2.2, 6.81, 2.84], [2.81, 7.37, 0.06], [0.16, 0.08, 3.25], [5.57, 0.04, 4.43], [5.33, 8.81, 6.02], [2.73, 0.57, 3.9], [4.23, 2.54, 3.5], [4.18, 8.75, 3.61], [8.5, 4.28, 5.26], [7.11, 8.68, 3.75], [1.62, 8.97, 4.56], [8.15, 1.24, 3.74], [6.1, 5.21, 0.64], [6.83, 9.13, 8.45], [8.06, 3.86, 2.5], [8.64, 8.49, 10.39], [8.44, 6.14, 3.37], [6.63, 4.09, 7.53], [4.61, 0.14, 1.89], [1.47, 2.32, 2.1], [4.69, 4.83, 9.24], [6.27, 2.45, 5.51], [2.01, 4.94, 7.17], [7.54, 0.01, 6.36], [2.29, 9.4, 1.86], [9.12, 8.46, 2.06], [5.13, 10.91, 7.75], [8.66, 2.37, 7.05], [10.74, 4.75, 2.47], [3.33, 6.86, 5.42], [9.89, 0.46, 8.18], [5.86, 4.84, 4.1], [3.23, 7.57, 7.85], [7.15, 6.34, 9.32], [5.43, 2.41, 10.76]], "O": [[10.68, 9.86, 6.19], [3.94, 3.81, 5.86], [9.82, 7.92, 4.62], [0.51, 3.75, 10.82], [1.55, 10.61, 7.98], [5.64, 6.55, 7.22], [2.66, 2.0, 6.89], [0.21, 0.3, 0.46], [3.13, 0.93, 10.5], [8.96, 7.55, 7.68], [0.09, 8.73, 8.64], [7.66, 1.48, 1.02], [9.98, 2.21, 1.82], [1.8, 3.32, 4.56], [0.36, 3.18, 6.46], [0.3, 7.65, 0.69], [5.13, 8.36, 1.29], [3.57, 4.39, 0.73], [10.8, 5.97, 8.84]], "Si": [[1.8, 7.65, 1.41], [2.48, 2.31, 3.47], [8.33, 0.9, 7.77], [6.06, 5.4, 8.3], [6.3, 9.85, 6.97], [7.97, 7.89, 8.98], [9.51, 7.64, 0.65], [0.26, 1.01, 1.88], [8.34, 2.21, 2.37], [2.8, 7.76, 4.08], [4.59, 0.85, 0.24], [7.18, 2.25, 10.48], [5.07, 3.48, 4.73], [8.55, 7.85, 3.49], [10.91, 10.17, 7.81], [7.59, 5.27, 10.69], [6.16, 10.65, 9.13], [0.19, 8.5, 5.38], [0.38, 3.52, 1.5], [5.67, 9.17, 4.37], [4.96, 4.16, 10.83], [1.63, 10.22, 3.33], [4.07, 9.38, 2.0], [2.25, 6.55, 6.79], [10.54, 7.28, 7.98], [4.42, 0.83, 3.43], [7.55, 3.41, 6.34], [9.13, 5.18, 2.09], [2.15, 3.46, 6.27], [4.46, 7.44, 6.62], [7.53, 4.77, 3.93], [6.96, 0.96, 4.94]]}}, "density": {"method": "The volume that VASP's r²SCAN+rVV10 gave after the learned potential's quench.", "known_error": "It was 4% from the measured density (root mean square) in 45 oxide glasses and dense films.", "g_per_cm3": 4.02}, "thermal_conductivity": {"method": "Calculated by the harmonic theory of Allen and Feldman, in r²SCAN+rVV10 without spin, by our plane-wave PAW DFT code. That relaxed the cell's atoms again at its volume, to 0.003 eV/Å, and found its force constants by perturbation theory, at 500 eV and Γ. They were interpolated to 4×4×4 wavevectors, with the long-ranged forces of the Born charges. A mode's diffusivity sums its couplings to the others by the heat flux, and we gave that sum's delta function a Gaussian's standard deviation of 1.5 meV, which is four spacings of the lower half of the modes. The modes have Bose–Einstein statistics, and the structure is frozen at every temperature. Anharmonicity, the long free paths of sound waves, any electrons' heat and a film's interfaces are left out.", "known_error": "It usually reads low, and it failed its check on films. For about 55 bulk oxide glasses at room temperature, it gave a median 0.8 of the measured value, and 0.65 to 1.1 for eight in ten. About a quarter of those were measured as diffusivities, which we multiplied by our own heat capacities. For 19 oxide and nitride films the median was 0.8 too, but that range was 0.5 to 1.6, and it predicted the changes between one laboratory's films no better than assuming none. In–Zn and In–Ga–Zn oxides read 0.45 to 0.75, and no oxide of Hf or Zr could be checked. Other temperatures are nearly unchecked, and the cold values can be much lower still, as Si₃N₄'s was at 100 K.", "at_300_k_w_per_m_k": 0.857, "along_x_y_and_z_at_300_k_w_per_m_k": [0.848, 0.846, 0.878], "by_temperature_w_per_m_k": {"100 K": 0.349, "150 K": 0.531, "200 K": 0.672, "250 K": 0.777, "300 K": 0.857, "400 K": 0.966, "500 K": 1.03, "600 K": 1.07}}, "dielectric_response": {"method": "Perturbation theory in r²SCAN+rVV10 by our DFT code, on a shifted 2×2×2 mesh, with the ions' part from the harmonic modes at Γ. One soft mode can dominate that part in a cell.", "known_error": "These weren't themselves checked against measurements. In 356 oxide cells both constants were a median 2% above those of a method in VASP, whose static constant erred by about 25% against measured oxides. That one was 1.6 to 1.8 times too high for five of nine films with much La or Zr, and only 0.4 to 0.6 of the four highest measured constants, those of Nb₂O₅, SrTa₂O₆, LaLuO₃ and a bismuth borate.", "electronic_dielectric_constant": 4.08, "static_dielectric_constant": 12.5, "mean_born_charges_e": {"La": 4.0, "N": -2.51, "O": -2.19, "Si": 3.19}}, "run_times": ["r²SCAN+rVV10 relaxation, perturbation theory with a field and Allen–Feldman sums in our DFT code (101 atoms): 463 s on 16 vCPUs (AMD EPYC)."]}